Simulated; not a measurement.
{"formula": "Ba2Ag3SnSb4", "space_group": "P-4m2", "property": "Bader charges", "method": {"name": "r²SCAN+rVV10, with Bader's analysis of the density", "program": "our DFT code", "known_error": "In our tests on over 100 crystals, our DFT code's and VASP's mean charges of an element differed by 0.01 e in the median, and by about 0.3 e at most, in perchlorates, where our DFT code's match a calculation with all the electrons."}, "notes": ["Sites are numbered by element in the order of the structure's list, and are given only where an element's atoms differ by 0.05 e or more.", "A Bader charge is not an oxidation state: in a salt it's usually smaller, and in an alloy it also counts how the atoms share the space.", "Our own script averages the atoms' charges, and gives any maximum of the density on a bond between two like atoms of a non-metal or metalloid to those atoms.", "Electrons between the atoms, as in an electride, count as an atom's unless the density has a maximum there.", "The values leave out spin–orbit coupling."], "structure": {"cell": {"a": 5.101, "c": 10.922}, "sites": [["Ba", "2g", 0, 0.5, 0.2595], ["Ag", "1a", 0, 0, 0], ["Ag", "2g", 0, 0.5, 0.6177], ["Sn", "1b", 0.5, 0.5, 0], ["Sb", "1c", 0.5, 0.5, 0.5], ["Sb", "1d", 0, 0, 0.5], ["Sb", "2g", 0, 0.5, 0.8699]], "relaxed_in": "r²SCAN+rVV10", "starting_structure": "a calculated one from the Alexandria database"}, "values": {"mean_charges_e": {"Ba": 1.34, "Ag": -0.23, "Sn": 0.07, "Sb": -0.51}, "charges_of_unlike_sites_e": {"Ag1": -0.18, "Ag2": -0.25, "Sb1": -0.43, "Sb2": -0.43, "Sb3": -0.6}, "mean_basin_volumes_Å3": {"Ba": 28.7, "Ag": 23.1, "Sn": 27.8, "Sb": 32.4}}, "ground_state": {"method": "r²SCAN+rVV10", "program": "our DFT code", "energy_above_hull_meV_per_atom": 56, "magnetic_order": "none"}, "run_times": {"this_property": ["Our DFT code, r²SCAN+rVV10 single point with Bader charges (10 atoms, 294 k-points): 49 s on 4 vCPUs (AMD EPYC)."]}}